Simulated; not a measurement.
{"formula": "Fe3Al2Ge3", "space_group": "P-1", "property": "altermagnetism and spin splitting", "method": {"name": "r²SCAN", "program": "dft", "known_error": "Its classing of a given order agreed with a second analysis for all 137 antiferromagnets in our tests, so it is as sure as the calculated order and structure."}, "notes": ["The remaining notes are on the crystal's structure and ground state.", "r²SCAN puts the magnetic metals Cr, Fe and Co too low in energy beside many of their compounds, so one that has been made can seem unstable, most of all where that element is among its competing phases.", "r²SCAN can give a metal moments that are too large, or that the real one lacks, and can choose the wrong order."], "caution": "The crystal's structure or ground state is in some doubt; see the notes after the results.", "values": {"is_altermagnet": false, "largest_spin_moment_within_a_sphere_μB": 1.76}, "structure": {"cell": {"a": 4.775, "b": 6.446, "c": 7.726, "alpha": 101.56, "beta": 106.86, "gamma": 100.73}, "sites": [["Fe", "2i", 0.0368, 0.2989, 0.415], ["Fe", "2i", 0.1335, 0.3215, 0.0524], ["Fe", "2i", 0.3586, 0.0198, 0.2275], ["Al", "2i", 0.0533, 0.6412, 0.2671], ["Al", "2i", 0.4084, 0.6708, 0.0491], ["Ge", "2i", 0.1821, 0.9779, 0.8848], ["Ge", "2i", 0.2745, 0.0406, 0.529], ["Ge", "2i", 0.4574, 0.5891, 0.6586]], "relaxed_in": "r²SCAN", "starting_structure": "a guess, made by putting other elements into another crystal's structure, and relaxing or resizing it with learned potentials"}, "ground_state": {"method": "r²SCAN", "program": "dft", "energy_above_hull_meV_per_atom": 111, "magnetic_order": "antiferromagnetic"}, "notes_on_the_results": {"notes": ["In the calculated order, spins are opposed in all of the Fe2–Fe3 pairs at 2.79 Å and in all of the Fe1–Fe1 pairs at 2.80 Å. An element's sites are numbered as they come in the structure. The real crystal's pattern can be another.", "It isn't an altermagnet, since a translation takes one spin's atoms to the other's, which makes the two spins' bands the same at every k-point. None of the orders that were searched is one.", "The remaining notes are on the crystal's structure and ground state.", "Against the structure on which the magnetic orders were first compared, the lowest one's relaxation strains the crystal by up to 1.4% and shifts atoms by up to 0.04 Å."]}}